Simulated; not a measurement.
{"formula": "ZrO2", "space_group": "Pca2_1", "property": "barrier to an ion's migration", "of": {"ion": "O", "charge": -2, "mechanism": "vacancy", "path": "the easiest"}, "method": {"name": "r²SCAN in a supercell, on paths from nudged elastic bands in the learned potential PET-MAD", "program": "The DFT code, with UPET 0.3.1 and ASE 3.30 for the paths", "known_error": "For doubly charged ions in crystals without moments we have compared only four barriers with measurements, which plain r²SCAN missed by 0.1 to 0.3 eV, three of them too low."}, "notes": ["The barrier is the least energy, above the lowest form of one isolated vacancy, at which the hops that were found join into an endless path. The energy to make the vacancy, its binding to other defects, and zero-point motion are left out.", "The supercell has 48 atoms and repeats every 8.9 Å, with the crystal's lattice held. The vacancy is made by removing O²⁻, against a uniform background charge, so no polaron goes with it.", "The potential's own values come from structures that the learned potential PET-MAD relaxed and DFT didn't. The potential was trained on r²SCAN, and has no notion of charge.", "Within one search, any second potential only recalculates the energies, with no atom moved, and its figures aren't given here.", "An element's sites are numbered in the order in which the structure lists them.", "Fixed settings of the search for hops, unless a run says otherwise: BFGS relaxes the defect's forms to 0.015 eV/Å or for 150 steps, whichever comes first. A band starts with 5 to 9 images between its ends, and has springs of 1 eV/Å² and the improved tangent. FIRE moves it to 0.3 eV/Å or for 25 steps, and then, with its top image climbing and looser limits for the others, to 0.04 eV/Å or for 80 steps. A band that passes a resting place is split there. A top image that hasn't settled is then moved on its own, by BFGS. A hop is given up if its ends relax to other places, if over 0.12 eV/Å is left on its top image, or if an atom jumps over 2.2 Å between images. In a larger cell BFGS relaxes each form and saddle to 0.01 eV/Å or for 110 steps, with a saddle kept from moving along its band. Any band still running 120 minutes into the search is stopped, and so is any relaxation at 180 minutes.", "Fixed settings of DFT's correction of a hop: it takes up to 10 quasi-Newton steps, which start from the potential's force constants and move no atom over 0.2 Å. They end once the next is predicted to change the energy by under 0.02 eV, or 0.06 after the last that is allowed, and that change is added. A saddle whose first forces reach 0.15 eV/Å (rms) is also tested by a step off it.", "The remaining notes are on the crystal's structure and ground state.", "The gap in r²SCAN is typically 20 to 30% too narrow, by our tests."], "caution": "Some of these results are doubtful; see the notes after them.", "structure": {"cell": {"a": 5.287, "b": 5.073, "c": 5.098}, "sites": [["Zr", "4a", 0.0306, 0.2335, 0], ["O", "4a", 0.1341, 0.4322, 0.3584], ["O", "4a", 0.2294, 0.9636, 0.7512]], "relaxed_in": "r²SCAN", "starting_structure": "a calculated one from the Materials Project"}, "values": {"barrier_eV": 0.62, "path_crosses_the_crystal": "along c", "hops_calculated_in_DFT": [{"between": "O1 and O1", "length_Å": 2.83, "direction": "along ⟨102⟩", "saddle_above_the_lowest_form_eV": 0.62}, {"between": "O1 and O1", "length_Å": 2.73, "direction": "in the ab plane", "saddle_above_the_lowest_form_eV": 0.68}], "energy_above_the_lowest_form_eV": {"O1": 0.0, "O2": 0.25}, "neighbours_of_the_moving_ion": {"at_the_limiting_saddle": "2 Zr at 2.02 Å and 7 O at 2.57 to 3.00 Å", "nearest_other_atom_there": "Zr at 2.74 Å", "nearest_Zr_there_had_they_not_moved": "1.86 to 2.01 Å", "nearest_Zr_when_it_is_on_its_lattice_site": "3 at 2.04 to 2.16 Å"}, "by_the_learned_potential_alone": {"barrier_without_size_correction_eV": null, "energies_along_the_limiting_hop_without_size_correction_eV": [0.0, 0.44, 0.68, 0.54, 0.33, 0.09, 0.0], "limiting_hop_bows_by_Å": 0.3}}, "ground_state": {"method": "r²SCAN", "program": "dft", "energy_above_hull_meV_per_atom": 17, "magnetic_order": "none"}, "notes_on_the_results": {"notes": ["As the potential relaxes it in this supercell, without DFT, the vacancy is lowest at O1. It is 0.31 eV higher at O2.", "The barrier isn't corrected for the strain between the defect and its periodic copies, which is often worth 0.1 eV. The potential's correction, from a cell of 288 atoms (14.7 Å), wasn't applied, since its energies, on structures that it relaxed and DFT didn't, shift there against each other by up to 0.17 eV, which is more than strain would explain, so the cell's size may matter more than usual. By a sum over point charges, the charge's interaction with its copies makes the barrier too high by about 0.7 eV divided by the static permittivity, which wasn't calculated.", "On the potential's vacancy and saddle, r²SCAN found forces of 0.13 eV/Å (rms). Relaxing them in r²SCAN moved atoms by up to 0.16 Å. That took 1 step for the vacancy and 1 step for the saddle.", "Joining hops into one network in all three directions takes 0.75 eV, by a calculation that rests partly on structures which only the potential relaxed.", "The potential's own barrier has no value, since the top of a hop that may decide the barrier changes from 0.68 to 0.51 eV between supercells of 48 and 288 atoms. Taken as they stand, its energies give 0.68 eV in this supercell.", "The search follows a limited number of forms and hops, and can miss a lower path. Of 16 candidate hops, 7 were followed to a saddle.", "The remaining notes are on the crystal's structure and ground state.", "The crystal lies 17 meV per atom above another structure of this formula, a measured one (COD 2300296) in space group P2_1/c."]}, "run_times": {"this_property": ["The learned potential PET-MAD, relaxations and nudged elastic bands for a vacancy's hops (47 atoms, at least 7 paths, minima and saddles relaxed again with 287 atoms): 15 min on 16 vCPUs (AMD EPYC).", "The learned potential PET-MAD, finite-difference Hessian to precondition DFT's steps, 4 runs (47 atoms): 57 to 60 s each on 4 vCPUs (AMD EPYC), summing to 3.9 min.", "r²SCAN single point, 9 runs (47 atoms, 1 k-point, charged cell): 7 to 24 s each on 4 vCPUs, summing to 1.9 min.", "Together these used 4.5 vCPU-hours."]}}